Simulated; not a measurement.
{"formula": "TlAg2InCl6", "space_group": "R3", "property": "refractive index and optical absorption", "method": {"name": "r²SCAN+rVV10 by independent particles, moved to HSE06's gap, without excitons, local fields, phonons or spin–orbit coupling", "program": "dft", "known_error": "In our tests on 54 crystals with direct gaps over 1.2 eV, it missed the refractive index measured below the gap by 3% on average, while Abbe numbers were about a quarter too high, and absorption near the edge was often only half the measured."}, "notes": ["If p, d or f levels of Tl form a band edge, spin–orbit coupling mixes them, which can brighten a weak or forbidden transition, though not one that parity forbids, and can shrink the spread between polarisations.", "The onsets share the error of HSE06's gap. In our tests on 80 compounds of Cu or Ag, HSE06 missed the measured gap by 0.35 eV on average, and was usually too narrow.", "In our tests on five halides of Tl or Pb, HSE06's gap with the coupling was 0.4 to 1.0 eV narrower than the measured one.", "Coordinates of k are in the reciprocal axes of the conventional cell.", "The remaining notes are on the crystal's structure and ground state.", "r²SCAN+rVV10 puts Cu's and Ag's filled d levels too high, so such a compound's gap is typically 1 to 2 eV too narrow, and can close."], "values": {"refractive_index_at_long_wavelengths": 1.94, "electronic_permittivity": 3.77, "refractive_index_at_589_nm": 1.99, "birefringence_at_long_wavelengths": 0.003, "birefringence_at_589_nm": 0.004, "abbe_number": 25, "onset_of_direct_absorption_at_1_per_μm_eV": 3.8, "onset_above_band_gap_eV": 0.3, "onset_of_direct_absorption_at_10_per_μm_eV": 4.52, "direct_absorption_at_589_nm_per_μm": 0, "efficiency_of_an_ideal_solar_cell_0.5_μm_thick_by_direct_absorption_percent": 0.5}, "structure": {"cell": {"a": 6.854, "c": 19.068}, "sites": [["Tl", "3a", 0, 0, 0], ["Ag", "3a", 0, 0, 0.1824], ["Ag", "3a", 0, 0, 0.7113], ["In", "3a", 0, 0, 0.5227], ["Cl", "9b", 0.0138, 0.3159, 0.4499], ["Cl", "9b", 0.0833, 0.7361, 0.2717]], "relaxed_in": "r²SCAN+rVV10", "starting_structure": "a calculated one from the Alexandria database"}, "ground_state": {"method": "r²SCAN+rVV10", "program": "dft", "energy_above_hull_meV_per_atom": 36, "magnetic_order": "none"}, "notes_on_the_results": {"notes": ["Every transition is moved up by 0.99 eV, which makes the least direct gap 3.58 eV, as in HSE06. The band gap in HSE06 is 3.49 eV, and without phonons nothing is absorbed between the two.", "The transition across r²SCAN+rVV10's least direct gap, at a point near k = (0, 0, 0.17), is weak: its Kane energy 2|p|²/m is 0.05 eV, as a mean over polarisations (0.08 across c and 0.00 along c). The first transition at that point whose mean Kane energy is 1 eV or more lies 2.01 eV higher.", "Some polarisation reaches 1 per μm at 3.73 eV, and at 3.98 eV all of them do, a spread of 0.25 eV. By axis, it is first reached at 3.73 eV across c and 3.98 eV along c.", "Up to 11 eV, the mean ε₂, smoothed by 0.1 eV, has peaks of 1.7 at 4.8 eV, 3.3 at 6.1 eV, 4.0 at 7.2 eV and 5.3 at 8.3 eV."]}, "run_times": {"this_property": ["HSE06 single point with band energies (10 atoms, 50 k-points, bands at 3 k-points): 43 s on 16 vCPUs (Intel Xeon).", "r²SCAN+rVV10 single point with independent-particle optics (10 atoms, 4×4×4 k-mesh, 101 bands, k·p interpolation between the k-points): 56 s on 4 vCPUs (Intel Xeon).", "r²SCAN+rVV10 single point with independent-particle optics (10 atoms, 4×4×4 k-mesh, 1 k-point for the optics, 21 empty bands): 56 s on 4 vCPUs (Intel Xeon).", "Together these used 19 vCPU-minutes."]}}